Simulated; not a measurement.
{"formula": "C8H18Cl2Cu2S2", "space_group": "P2_1/c", "property": "refractive index and optical absorption", "method": {"name": "r²SCAN+rVV10 by independent particles, moved to HSE06's gap, without excitons, local fields, phonons or spin–orbit coupling", "program": "dft", "known_error": "In our tests on 54 crystals with direct gaps over 1.2 eV, it missed the refractive index measured below the gap by 3% on average, while Abbe numbers were about a quarter too high, and absorption near the edge was often only half the measured."}, "notes": ["Coordinates of k are in the reciprocal axes of the conventional cell.", "The remaining notes are on the crystal's structure and ground state.", "r²SCAN binds monovalent Cu in halides too weakly against divalent Cu and the metal, by 0.3 to 0.5 eV for each Cu atom in our tests against measurement. So it makes the real CuCl, CuBr and CuI unstable, and halides with less Cu too stable.", "r²SCAN+rVV10 puts Cu's and Ag's filled d levels too high, so such a compound's gap is typically 0.6 to 1.1 eV too narrow, and can close."], "values": {"refractive_index_at_long_wavelengths": 1.8, "electronic_permittivity": 3.24, "refractive_index_at_589_nm": 1.83, "refractive_index_at_589_nm_by_polarisation": {"perpendicular to the bc plane": 1.82, "along b": 1.84, "along c": 1.84}, "birefringence_at_long_wavelengths": 0.018, "birefringence_at_589_nm": 0.02, "abbe_number": 37, "onset_of_direct_absorption_at_1_per_μm_eV": 4.8, "onset_above_band_gap_eV": 0.07, "onset_of_direct_absorption_at_10_per_μm_eV": 5.15, "direct_absorption_at_589_nm_per_μm": 0, "efficiency_of_an_ideal_solar_cell_0.5_μm_thick_by_direct_absorption_percent": 0.0}, "structure": {"cell": {"a": 8.848, "b": 6.625, "c": 11.463, "beta": 117.24}, "sites": [["Cu", "4e", 0.0118, 0.0306, 0.1492], ["C", "4e", 0.2356, 0.6263, 0.2216], ["C", "4e", 0.2901, 0.6424, 0.9447], ["C", "4e", 0.3483, 0.0376, 0.8104], ["C", "4e", 0.4407, 0.5502, 0.9348], ["H", "4e", 0.1352, 0.5641, 0.1309], ["H", "4e", 0.2285, 0.5298, 0.9784], ["H", "4e", 0.2755, 0.1411, 0.8394], ["H", "4e", 0.3057, 0.7375, 0.1952], ["H", "4e", 0.3279, 0.7297, 0.5122], ["H", "4e", 0.4026, 0.1235, 0.7574], ["H", "4e", 0.3968, 0.0603, 0.3551], ["H", "4e", 0.4528, 0.5247, 0.3983], ["H", "4e", 0.5118, 0.6657, 0.9124], ["S", "4e", 0.1186, 0.7316, 0.7903], ["Cl", "4e", 0.1833, 0.1303, 0.0533]], "relaxed_in": "r²SCAN+rVV10", "starting_structure": "a measured one from the Crystallography Open Database"}, "ground_state": {"method": "r²SCAN+rVV10", "program": "dft", "energy_above_hull_meV_per_atom": 32, "magnetic_order": "none"}, "notes_on_the_results": {"notes": ["Every transition is moved up by 1.30 eV, which makes the least direct gap 4.77 eV, as in HSE06. The band gap in HSE06 is 4.73 eV, and without phonons nothing is absorbed between the two.", "The transition across r²SCAN+rVV10's least direct gap, at the zone-boundary point k = (0.5, 0, 0), is weak: its Kane energy 2|p|²/m is 0.10 eV, as a mean over polarisations. The first transition at that point whose mean Kane energy is 1 eV or more lies 2.15 eV higher.", "Some polarisation reaches 1 per μm at 4.77 eV, and at 4.92 eV all of them do, a spread of 0.14 eV. The first polarisation lies nearly perpendicular to the bc plane and the last at 8° from c, 72° apart.", "Up to 12 eV, the mean ε₂, smoothed, has a peak of 2.2 at 6.1 eV.", "The onsets share the error of HSE06's gap. In our tests on crystals other than halides to which it gave 4 to 6 eV, HSE06 missed 14 measured band gaps by 0.4 eV on average, nearly always too narrow, and 28 edges of absorption by as much, either way."]}, "run_times": {"this_property": ["HSE06 single point with band energies (64 atoms, 12 k-points, bands at 9 k-points): 62 s on 16 vCPUs (AMD EPYC).", "r²SCAN+rVV10 single point with independent-particle optics, 2 runs (64 atoms, 36 k-points): 30 s (1 k-point for the optics, 88 empty bands) and 8.7 min (149 empty bands) on 16 vCPUs (AMD EPYC).", "Together these used 2.7 vCPU-hours."]}}